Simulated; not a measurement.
{"formula": "Ti3SnN2", "space_group": "P6_3/mmc", "property": "plasma frequency and Fermi velocity", "method": {"name": "r²SCAN", "program": "The DFT code and BoltzTraP2 26.3.1", "known_error": "In our tests on 28 metals, its plasma frequencies missed the measured ones by 13% in the median and were mostly too high, most of all in the magnets Fe and FeSn, at 1.7 and 2.6 times the measured."}, "notes": ["BoltzTraP2 interpolated the bands from 5048 irreducible k-points. The sums over the Fermi surface are at 300 K, without spin–orbit coupling. The plasma frequency is Drude's, unscreened. All electrons are taken to have one mean free path λ, which isn't calculated. Correlations that make electrons heavier are left out."], "values": {"plasma_frequency_eV": 3.75, "rms_fermi_velocity_1e5_m_per_s": 3.25, "resistivity_times_mean_free_path_1e-16_ohm_m2": 12.8, "lowest_plasma_frequency_eV": 3.68, "highest_plasma_frequency_eV": 3.78, "resistivity_times_mean_free_path_along_best_axis_1e-16_ohm_m2": 12.5, "resistivity_times_mean_free_path_along_worst_axis_1e-16_ohm_m2": 13.4}, "structure": {"cell": {"a": 3.064, "c": 18.628}, "sites": [["Ti", "2a", 0, 0, 0], ["Ti", "4f", "1/3", "2/3", 0.1253], ["Sn", "2b", 0, 0, 0.25], ["N", "4f", "1/3", "2/3", 0.5658]], "relaxed_in": "r²SCAN", "starting_structure": "a calculated one, made by putting other elements into a structure from the Materials Project or the Crystallography Open Database and relaxing it with the learned potential PET-OMat"}, "ground_state": {"method": "r²SCAN", "program": "dft", "energy_above_hull_meV_per_atom": 33, "magnetic_order": "none"}, "notes_on_the_results": {"notes": ["The plasma frequency is 3.78 eV in the ab plane and 3.68 along c, with a root mean square of 3.75. On their own k-mesh, these sums have 0.64 states per eV and atom at the Fermi level.", "The resistivity times λ is 12.5 × 10⁻¹⁶ Ω m² in the ab plane and 13.4 along c, with a harmonic mean of 12.8."]}, "run_times": {"this_property": ["r²SCAN single point with band energies (12 atoms, 507 k-points, bands at 54 k-points): 18 s on 4 vCPUs (AMD EPYC).", "r²SCAN single point with band energies, 14 runs (12 atoms, 507 k-points): from 8 s (bands at 144 k-points) to 26 s (bands at 1,262 k-points) on 16 vCPUs (AMD EPYC), summing to 3.9 min.", "BoltzTraP2, band interpolation and Boltzmann transport, 5 runs (12 atoms, 10 bands): from 4 s (273 irreducible k-points) to 32 s (1,920 irreducible k-points) on 4 vCPUs, summing to 56 s.", "BoltzTraP2, band interpolation and Boltzmann transport (12 atoms, 10 bands, 5,048 irreducible k-points): 3.1 min on 32 vCPUs (AMD EPYC).", "Together these used 2.7 vCPU-hours."]}}